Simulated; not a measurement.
{"formula": "KPaV2O8", "space_group": "P-3m1", "property": "orbital make-up of the electronic states", "method": {"name": "r²SCAN, with Löwdin's projections of the states", "program": "our DFT code", "known_error": "In our tests on 61 crystals, our DFT code and VASP agreed within 0.05 eV on a centre and 1 point on a share nine times in ten, but another choice of orbitals often changes a share by 10 to 60% of itself, and typically moves a centre by 0.1 eV, or by 0.3 for an early metal's d and 0.7 for a metal's p."}, "notes": ["Our DFT code projects the states on free atoms' orbitals, made orthogonal by Löwdin's method, and our own script averages over energy, so counts and shares are approximate.", "A shell's centre is the mean energy of the middle 80% of its filled states, over all its element's atoms, and its marks are the means around their 10% and 90% points. Its count includes its share of the bonds, so a formally empty shell has one too.", "What a shell has below the lowest energy that is counted, as in the 2s bands of N, O and F, is left out, so its count can be short.", "Energies are from the valence-band top, and states are counted down to −12 eV, or −17 for K 3p. A shell may have gaps between its marks, so its centre is a mean and needn't be a level. Weight in a distant band can pull a mark far out, and the centre too.", "In reality the 5f states of Pa are much changed by spin–orbit coupling and by correlation, which are left out, so their figures are only a rough guide.", "The shares of the highest filled and the lowest empty state are means over any states that are degenerate with them. Those within 0.3 eV can differ, since a flatter band nearby can outweigh that state.", "The rest of the states lies in shells that aren't named, such as most elements' outer s, or in no orbital, as between the atoms. Most metals' empty p shells aren't projected on, so their neighbours' counts and shares take in part of that weight.", "The d shell of Pa is wide enough to take in part of the neighbours' states, so its weight in the filled states can be too high.", "The remaining notes are on the crystal's structure and ground state.", "Few compounds of Pa have been made, so a missing competing phase is likelier than usual.", "Where empty 5f levels set the gap, that in r²SCAN can be far narrower than a hybrid functional's, and we haven't tested it against measurement."], "values": {"filled_shells": {"K 3p": {"electrons_per_atom": 6.0, "centre_eV": -10.93, "lower_mark_eV": -11.0, "upper_mark_eV": -10.9}, "Pa 6d": {"electrons_per_atom": 1.5, "centre_eV": -2.87, "lower_mark_eV": -4.0, "upper_mark_eV": -1.2}, "Pa 5f": {"electrons_per_atom": 1.5, "centre_eV": -1.86, "lower_mark_eV": -2.8, "upper_mark_eV": -0.6}, "V 3d": {"electrons_per_atom": 2.9, "centre_eV": -2.65, "lower_mark_eV": -3.8, "upper_mark_eV": -1.5}, "O 2p": {"electrons_per_atom": 4.7, "centre_eV": -1.72, "lower_mark_eV": -3.4, "upper_mark_eV": -0.3}}, "shares_within_0.3_eV_of_the_valence_band_top_percent": {"O 2p": 95, "V 3d": 1, "Pa 5f": 1, "the rest": 2}, "shares_within_0.3_eV_of_the_conduction_band_bottom_percent": {"Pa 5f": 51, "V 3d": 38, "O 2p": 8, "Pa 6d": 1, "the rest": 3}, "shares_of_the_highest_filled_state_percent": {"O 2p": 98, "V 3d": 1, "the rest": 1}, "shares_of_the_lowest_empty_state_percent": {"V 3d": 46, "Pa 5f": 45, "O 2p": 6, "the rest": 3}}, "structure": {"cell": {"a": 5.806, "c": 7.43}, "sites": [["K", "1a", 0, 0, 0], ["Pa", "1b", 0, 0, 0.5], ["V", "2d", "1/3", "2/3", 0.2427], ["O", "2d", "1/3", "2/3", 0.0264], ["O", "6i", 0.1692, 0.8308, 0.321]], "relaxed_in": "r²SCAN", "starting_structure": "a calculated one from the Alexandria database"}, "ground_state": {"method": "r²SCAN", "program": "our DFT code", "energy_above_hull_meV_per_atom": 0, "magnetic_order": "none"}, "notes_on_the_results": {"notes": ["The highest energy at which K 3p holds most of the states is −10.90 eV, and the next band begins 6.85 eV above that."]}, "run_times": {"this_property": ["Our DFT code, r²SCAN single point with density of states (12 atoms, 100 k-points, 968-point k-mesh for the density of states): 15 s on 16 vCPUs (Intel Xeon)."]}}